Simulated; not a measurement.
{"formula": "Ba5Ga4", "space_group": "C2/m", "property": "orbital make-up of the electronic states", "method": {"name": "r²SCAN, with Löwdin's projections of the states", "program": "our DFT code", "known_error": "In our tests on 61 crystals, our DFT code and VASP agreed within 0.05 eV on a centre and 1 point on a share nine times in ten, but another choice of orbitals often changes a share by 10 to 60% of itself, and typically moves a centre by 0.1 eV, or by 0.3 for an early metal's d and 0.7 for a metal's p."}, "notes": ["Our DFT code projects the states on free atoms' orbitals, made orthogonal by Löwdin's method, and our own script averages over energy, so counts and shares are approximate.", "A shell's centre is the mean energy of the middle 80% of its filled states, over all its element's atoms, and its marks are the means around their 10% and 90% points. Its count includes its share of the bonds, so a formally empty shell has one too.", "Energies are from the Fermi level, and states are counted down to −17 eV. A shell may have gaps between its marks, so its centre is a mean and needn't be a level. Weight in a distant band can pull a mark far out, and the centre too.", "Densities of states are of both spins, and are converged to about 5%, except beside narrow peaks and in dips. Those at the Fermi level are averaged over about 0.1 eV, so beside a steep edge they take in its tail.", "The rest of the states lies in shells that aren't named, such as most elements' outer s, or in no orbital, as between the atoms. Most metals' empty p shells aren't projected on, so their neighbours' counts and shares take in part of that weight.", "The empty d shell of Ba is projected on for the shares, and not for the counts.", "The d shell of Ba is wide enough to take in part of the neighbours' states, so its weight at the Fermi level can be too high.", "These states are calculated without spin–orbit coupling, which would split Ba 5p."], "caution": "The crystal's structure or ground state is in some doubt; see the notes after the results.", "values": {"filled_shells": {"Ba 5p": {"electrons_per_atom": 6.0, "centre_eV": -14.28, "lower_mark_eV": -14.8, "upper_mark_eV": -14.0}, "Ga 4s": {"electrons_per_atom": 1.4, "centre_eV": -5.89, "lower_mark_eV": -7.6, "upper_mark_eV": -3.1}, "Ga 4p": {"electrons_per_atom": 2.9, "centre_eV": -1.61, "lower_mark_eV": -6.5, "upper_mark_eV": -0.4}}, "states_at_the_fermi_level_per_eV_per_atom": 0.51, "mean_states_per_eV_per_atom_in_ranges_from_the_fermi_level": {"−1.5 to 0 eV": 0.8, "−0.3 to 0 eV": 0.56, "0 to 0.3 eV": 0.52, "0 to 1.5 eV": 0.71}, "shares_at_the_fermi_level_percent": {"Ba 5d": 62, "Ga 4p": 30, "Ga 4s": 2, "the rest": 6}, "states_at_the_fermi_level_per_eV_per_atom_of_its_element": {"Ba 5d": 0.57, "Ga 4s": 0.021, "Ga 4p": 0.35}}, "structure": {"cell": {"a": 10.054, "b": 5.892, "c": 11.202, "beta": 107.37}, "sites": [["Ba", "2a", 0, 0, 0], ["Ba", "4i", 0.1379, 0, 0.3984], ["Ba", "4i", 0.2728, 0, 0.8166], ["Ga", "4i", 0.3805, 0, 0.1512], ["Ga", "4i", 0.4714, 0, 0.3842]], "relaxed_in": "r²SCAN", "starting_structure": "a calculated one from the Alexandria database"}, "ground_state": {"method": "r²SCAN", "program": "our DFT code", "energy_above_hull_meV_per_atom": 26, "magnetic_order": "ferromagnetic", "kind_of_order_is_decided_in_this_method": false}, "notes_on_the_results": {"notes": ["Within 1.5 eV of the Fermi level the density of states, per eV and atom and averaged over about 0.1 eV, is highest (1.35) at −1.10 eV. It stays above half of that from −1.58 to −0.88 eV, which reaches beyond those 1.5 eV. Within 1.5 eV of the Fermi level it is lowest (0.45) at +0.45 eV.", "The remaining notes are on the crystal's structure and ground state.", "The magnetic order is undecided, since no order with opposed spins was tried. DFT often gives a metal weak moments that the real one lacks, so this one's may not be real."]}, "run_times": {"this_property": ["Our DFT code, r²SCAN single point with density of states, 2 runs (9 atoms, 196 k-points, 1,014-point k-mesh for the density of states, spin-polarised): 1.7 min each on 16 vCPUs (AMD EPYC).", "Of these, the runs added for the analysis of the shells (methods run: r²SCAN) used 27 vCPU-minutes.", "Of these, the runs added for the analysis of the Fermi level (methods run: r²SCAN) used 27 vCPU-minutes.", "A calculation may also rest on runs that weren't added for it."]}}